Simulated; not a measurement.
{"formula": "TlNpBr4", "space_group": "C2/c", "property": "magnetic ordering temperature, exchange couplings and magnons", "method": {"name": "r²SCAN+rVV10 fit to collinear orders' energies, with a classical Monte Carlo", "program": "The DFT code and UppASD 6.0.2", "known_error": "Our tests had too few crystals with such spins to give its error."}, "notes": ["These values belong to the calculated collinear order, which may well not be the real one, and another order would have others.", "The couplings are from the energies of collinear orders, with the relaxed crystal held. 10 runs were made, in cells of up to 24 atoms. The k-meshes have 12 to 24 points.", "The Curie–Weiss temperature is much rougher than an ordering temperature, and can have the wrong sign where couplings compete.", "With the same couplings, quantum spins S would have mean-field and Curie–Weiss temperatures (S + 1)/S times as large as these classical ones.", "The remaining notes are on the crystal's structure and ground state.", "A partly filled 5f shell has several states in r²SCAN, and a calculation can end in one that is up to 0.1 eV per atom above the lowest, with another gap and another ranking of the magnetic orders.", "The ground state's moments on neptunium are the spins alone, without the orbital moments that spin–orbit coupling brings. The real moments on neptunium, and their order, may be quite different, or they may vanish.", "r²SCAN puts the filled 5f levels of neptunium too high and the empty ones too low, so the real gap may be much wider than r²SCAN's, as it was by 1.5 to 2 eV in our tests of three dioxides.", "With spin–orbit coupling a gap in r²SCAN+rVV10 is usually too narrow, so it needn't be nearer the real one than the gap without.", "r²SCAN+rVV10 can choose the wrong magnetic order, or give one to a crystal that really has none."], "caution": "Some of these results are doubtful; see the notes after them.", "values": {"curie_temperature_K": null}, "structure": {"cell": {"a": 17.895, "b": 4.473, "c": 11.903, "beta": 114.7}, "sites": [["Tl", "4e", 0, 0.2414, 0.25], ["Np", "4c", 0.25, 0.25, 0], ["Br", "8f", 0.0838, 0.2603, 0.9728], ["Br", "8f", 0.2026, 0.2499, 0.3244]], "relaxed_in": "r²SCAN+rVV10", "starting_structure": "a calculated one from the Alexandria database"}, "ground_state": {"method": "r²SCAN+rVV10", "program": "dft", "energy_above_hull_meV_per_atom": 95, "magnetic_order": "ferromagnetic", "kind_of_order_is_decided_in_this_method": false}, "notes_on_the_results": {"notes": ["Because of the f moments of Np, none of the figures below is given as a value.", "They are fitted to E = −Σ J e·e over pairs of unit vectors, so a positive J favours parallel spins. There are 3 couplings, out to 8.4 Å, which take in those of longer bonds. Of the couplings, 1 is too small to tell from none, and taken as none. The model lacks a coupling between spins two steps apart along a row of neighbours, at 8.9 Å, which no order in a merely doubled cell can show. The fit misses the energies by 0.01 meV per spin, where those energies span 1.4 meV per spin. The spins are Np 4.0 μB, by the orders' net moments. Spin–orbit coupling is left out, and the functional describes the f moments of Np badly, so what follows may be far from the truth.", "The chief couplings in meV, each with the first atom's number of such neighbours: Np–Np +0.58 (2 at 4.47 Å), +0.10 (4 at 6.36 Å).", "All of one atom's couplings add up to: Np +1.56 meV.", "In the model this order is stable against every small turn, so no spiral, canting or other order lies lower. But the coupling that the model lacks, two steps along a row, can turn such an order into a spiral, and usually lowers the ordering temperature. So a spiral isn't ruled out for the crystal.", "In a classical Monte Carlo (UppASD) it orders at 2.3 K, against 6.0 K in mean field. In one direction its order has next to no stiffness, since its layers or chains are hardly coupled or since couplings cancel, and a lone layer or chain of such spins never quite orders. So the Monte Carlo's figure is only an estimate: the temperature at which the order spreads across the finite sample that was simulated, or across one of its layers. Whether and where the real crystal orders would depend on its anisotropy and on quantum fluctuations, which are left out. The Curie–Weiss temperature is +6.0 K for these classical spins.", "Magnons, by UppASD's linear spin-wave theory without anisotropy: their band is 1.4 meV wide, and some spins twist almost freely, at least in one direction, so no stiffness is given for the long waves.", "The remaining notes are on the crystal's structure and ground state.", "The magnetic order is undecided, since the lowest states are too close to rank with confidence."]}, "run_times": {"this_property": ["r²SCAN+rVV10 single point, 9 runs (spin-polarised): from 91 s (12 atoms, 24 k-points) to 15 min (24 atoms, 12 k-points) on 16 vCPUs (Intel Xeon), summing to 52 min.", "r²SCAN+rVV10 single point (12 atoms, 24 k-points, spin-polarised): 5.9 min on 4 vCPUs (Intel Xeon).", "UppASD, classical Heisenberg Monte Carlo temperature scan with the model's ground state and spin waves (2 spins and 6 couplings per cell, supercells of some thousands of spins): 16 s on 16 vCPUs (AMD EPYC).", "Together these used 14 vCPU-hours."]}}